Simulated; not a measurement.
{"formula": "Ta3N5", "space_group": "Cmcm", "property": "the optical frequencies, with the atoms that move in each", "method": {"name": "lattice dynamics at Γ, starting from the crystal as relaxed in vdW-DF-cx", "program": "VASP 6.6.1", "run_in": "vdW-DF-cx", "as_run": ["VASP calculated the vibrations at Γ from displacements in vdW-DF-cx, for the relaxed crystal."], "in_general": "The harmonic frequencies at the zone centre of the primitive cell are calculated in the ground state's own method and magnetic order, for a metal or an insulator. They leave out the longitudinal shift, anharmonicity and the rest of the zone, so they can't show that a crystal is stable. Against 15 or more crystals' measurements, r²SCAN's and HSE06's highest frequency was typically 2 or 3% off, more if soft. Our DFT code gives the force constants, or VASP the forces on displaced atoms, from which our own scripts take them. The scripts impose the crystal's symmetry and the acoustic sum rule, and find the modes."}, "notes": ["VASP calculated the vibrations at Γ from displacements in vdW-DF-cx, for the relaxed crystal."], "structure": {"cell": {"a": 3.885, "b": 10.242, "c": 10.257}, "sites": [["Ta", "4c", 0, 0.1987, 0.25], ["Ta", "8f", 0, 0.1335, 0.5595], ["N", "4c", 0, 0.764, 0.25], ["N", "8f", 0, 0.0471, 0.1199], ["N", "8f", 0, 0.309, 0.0732]], "relaxed_in": "vdW-DF-cx", "starting_structure": "a measured one from the Crystallography Open Database"}, "values": {"lowest_optical_vibration_at_Γ_in_cm⁻¹": 84, "highest_vibration_at_Γ_without_the_longitudinal_shift_in_cm⁻¹": 885}, "notes_on_the_results": {"notes": ["Optical vibrations at Γ in cm⁻¹, each with the element that has the largest share of its kinetic energy: 84 (92% Ta), 86 (95% Ta), 89 (93% Ta), 97 (99% Ta), 105 (97% Ta), 118 (99% Ta), 118 (99% Ta), 123 (97% Ta), 137 (99% Ta), 155 (94% Ta), 166 (100% N), 168 (91% Ta), 182 (97% Ta), 198 (96% Ta), 229 (98% Ta), 233 (95% N), 262 (95% N), 266 (97% Ta), 274 (88% N), 285 (94% N), 322 (91% N), 331 (94% N), 390 (96% N), 396 (96% N), 467 (96% N), 472 (94% N), 495 (98% N), 506 (98% N), 512 (96% N), 513 (100% N), 542 (97% N), 546 (97% N), 546 (97% N), 577 (99% N), 591 (98% N), 598 (99% N), 605 (100% N), 679 (96% N), 687 (99% N), 697 (99% N), 734 (99% N), 772 (99% N), 841 (98% N), 853 (99% N), 885 (100% N). In a polar crystal these are the transverse frequencies.", "Each element's frequency in cm⁻¹, if one of its atoms moved in every primitive cell, all in step, with the other atoms held, as a root mean square over sites and directions: Ta 171 and N 553. That leaves out the forces between an atom and its own copies, the nearest 3.9 Å away, so an atom that moved alone could be far faster. The root mean square of all the frequencies at Γ, with the three acoustic ones as zero, is 450 cm⁻¹."]}, "run_times": {"this_calculation": ["VASP, vdW-DF-cx forces in one displaced cell for Γ phonons, 20 runs (16 atoms, 108 k-points): 2.9 to 8.4 min each on 16 vCPUs (AMD EPYC), summing to 1.8 h."]}}